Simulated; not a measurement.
{"formula": "Rb2PoSe4", "space_group": "C2/m", "property": "spin–orbit splittings at the band edges", "method": {"name": "r²SCAN with spin–orbit coupling", "program": "dft", "known_error": "In our tests on 11 semiconductors with no atom heavier than tellurium, r²SCAN's split-off energies were typically 5% under the measured ones (in Carrier and Wei, arXiv:cond-mat/0403409), while its gaps are usually too narrow, and its spin splittings have had only one test against measurement (Sakano et al., arXiv:1205.3005)."}, "notes": ["The bands, and so the gap, were made self-consistent with spin–orbit coupling, with no atom moved.", "The crystal has an inversion, which with time reversal keeps every level twofold, so no band's spins are split.", "Coordinates of k are in the reciprocal axes of the conventional cell.", "The remaining notes are on the crystal's structure and ground state.", "Nearly all the compounds of Po from which the hull is built are copies of like elements' compounds, so a missing competing phase is likelier than usual."], "caution": "The crystal's structure or ground state is in some doubt; see the notes after the results.", "values": {"r²SCAN_gap_without_the_coupling_eV": 1.11, "r²SCAN_gap_with_the_coupling_eV": 1.07, "valence_top_at": "Γ", "conduction_bottom_at": "zone-boundary point k = (1, 0, −0.5)", "valence_spin_splitting_meV": 0, "valence_spin_splitting_coefficient_α_eV_Å": 0, "conduction_spin_splitting_meV": 0, "conduction_spin_splitting_coefficient_α_eV_Å": 0}, "structure": {"cell": {"a": 11.004, "b": 8.615, "c": 5.332, "beta": 115.89}, "sites": [["Rb", "4i", 0.3257, 0, 0.6759], ["Po", "2a", 0, 0, 0], ["Se", "8j", 0.0859, 0.2413, 0.7344]], "relaxed_in": "r²SCAN+rVV10", "starting_structure": "a guess, made by putting other elements into another crystal's structure, with its cell estimated from like compounds, by learned potentials and a fit to DFT's volumes"}, "ground_state": {"method": "r²SCAN+rVV10", "program": "dft", "energy_above_hull_meV_per_atom": 0, "magnetic_order": "none"}, "notes_on_the_results": {"notes": ["Without the coupling, neither edge is a threefold level that lies clear of the other bands, so no split-off energy is given.", "The remaining notes are on the crystal's structure and ground state.", "Spin–orbit coupling narrows the gap in r²SCAN+rVV10 little, if at all. In our tests on such compounds of Pb, Bi or Po, that gap was typically 20 to 30% narrower than HSE06's, which may itself be too wide."]}, "run_times": {"this_property": ["r²SCAN single point, 2 runs (7 atoms): 8 s (45 k-points) and 30 s (180 k-points) on 4 vCPUs (Intel Xeon).", "r²SCAN single point with band energies, 2 runs (7 atoms, 45 k-points): 13 s (bands at 28 k-points) and 28 s (bands at 79 k-points) on 4 vCPUs (Intel Xeon).", "r²SCAN+SOC single point with band energies (7 atoms, 45 k-points, with a search for the band edges over many further k-points): 3.9 min on 16 vCPUs (Intel Xeon).", "Together these used 68 vCPU-minutes."]}}